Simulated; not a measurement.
{"formula": "Fr2Mn3S4", "space_group": "Ibam", "property": "magnetocrystalline anisotropy and orbital moments", "method": {"name": "r²SCAN with spin–orbit coupling, in the projected form, by second variation, without the spins' canting", "program": "dft", "known_error": "On insulators with first-row d³ or high-spin d⁵ ions in our tests, it missed the measured anisotropy by up to 0.35 meV per magnetic atom. On eight of those in the DFT code, second variation missed by up to 0.13 meV, which was half of that crystal's measured value, and gave the wrong sign for one with a tiny anisotropy. r²SCAN has no unique form for spins that can tilt. On 60 random magnets with small cells, in the DFT code but with older PAW data and coarser k-meshes, the spin–orbit part in its multicollinear form, which we trust less, differed from the projected form's by a median of 21%, and had the other sign for 6."}, "notes": ["With so heavy an element, second variation can be a third off a self-consistent result.", "The anisotropy is for 0 K, and includes the dipolar energy. We haven't tested the orbital moments against measurements.", "The remaining notes are on the crystal's structure and ground state.", "Nearly all the compounds of Fr from which the hull is built are copies of like elements' compounds, so a missing competing phase is likelier than usual.", "Without a U, the gap in r²SCAN+rVV10 of a compound with moments on an open d shell can be several times too narrow.", "r²SCAN+rVV10 can choose the wrong magnetic order, or give one to a crystal that really has none."], "caution": "Some of these results are doubtful; see the notes after them.", "structure": {"cell": {"a": 5.844, "b": 11.468, "c": 14.295}, "sites": [["Fr", "8j", 0.2356, 0.3792, 0], ["Mn", "4a", 0, 0, 0.25], ["Mn", "8g", 0, 0.2619, 0.25], ["S", "16k", 0.2264, 0.1329, 0.157]], "relaxed_in": "r²SCAN+rVV10", "starting_structure": "a guess, made by putting other elements into another crystal's structure, with its cell estimated from like compounds, by learned potentials and a fit to DFT's volumes"}, "values": {"anisotropy_constant_MJ_per_m3": 0.21, "anisotropy_energy_meV_per_magnetic_atom": 0.1, "easy_axis": "c", "hard_axis": "b", "direction_is_clear_of_the_known_error": false, "orbital_moments_μB": {"spins along c": {"Mn1": 0.006, "Mn2": 0.006}, "spins along a": {"Mn1": 0.005, "Mn2": 0.006}}}, "ground_state": {"method": "r²SCAN+rVV10", "program": "dft", "energy_above_hull_meV_per_atom": 0, "magnetic_order": "antiferromagnetic"}, "notes_on_the_results": {"notes": ["In the calculated order, spins are opposed in all of the Mn2–Mn2 pairs at 2.93 Å and in all of the Mn1–Mn2 pairs at 3.00 Å. An element's sites are numbered as they come in the structure. The real crystal's pattern can be another.", "Spin–orbit coupling is added to the collinear state by second variation. In r²SCAN the spin moments within atomic spheres are Mn1 ±4.12, Mn2 ±3.99 μB. Without spin–orbit coupling, and on a rough k-mesh, the gap is about 2.3 eV.", "The easiest direction comes out as c. Spins along a cost 0.104 meV per magnetic atom more, and along b, the hardest, 0.114. The barrier between the first two is K = 0.209 MJ/m³. In our tests on insulators semilocal functionals have missed by as much as this K, so which direction is easiest is in some doubt.", "In meV per magnetic atom, the energy along a less that along c is made of +0.067 from spin–orbit coupling in second variation and +0.037 from the dipolar fields between the atoms (without a sample's shape). Half the change in each element's spin–orbit energy is Fr +0.023, Mn +0.037, S +0.006. That splits what two elements cause together equally between them, and would add up to the first part if second order were exact.", "Orbital moments are means over a site's atoms, projected on orthogonalised (Löwdin) atomic orbitals, in second variation, and positive where parallel to the atom's spin.", "The dipolar part is summed over the spin density of the run without spin–orbit coupling. It leaves out each atom's field on itself, taking an atom to be all the points that lie nearest to it. With touching spheres as the atoms, it would be +0.040 meV per magnetic atom, in place of +0.037.", "In its projected form, r²SCAN sees the spin density only along the direction that is being tested, so a tilt of the spins away from that direction has no exchange field. Symmetry lets the spins cant when they lie along some of these directions. The projected form leaves out the energy of that canting, which can exceed the whole anisotropy, and reverse its sign. Second variation in the multicollinear form, which includes canting but can also give an ion a false anisotropy, above all one of spin ½, would make the whole energy along a less that along c +0.104 meV per magnetic atom, in place of +0.104.", "The finest k-mesh has 192 points, with a smearing of 0.05 eV. The directions are compared by their free energies at that smearing. The PAW data and the cutoff, of 528 eV, are the defaults of the DFT code."]}, "run_times": {"this_property": ["r²SCAN single point (18 atoms, 24 k-points, spin-polarised): 12 s on 8 vCPUs (Intel Xeon).", "NumPy and SciPy, dipolar sum over the spin density: 12 s on 8 vCPUs (Intel Xeon).", "r²SCAN single point with force-theorem magnetic anisotropy, continued from the converged state, 3 runs (18 atoms, 24 k-points, spin-polarised): from 34 s to 2.6 min (192-point k-mesh for the non-self-consistent bands) on 8 vCPUs (Intel Xeon), summing to 5.0 min.", "Together these used 43 vCPU-minutes."]}}